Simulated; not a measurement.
{"formula": "Cu6As4S9", "space_group": "P1", "property": "point defect", "of": {"defect": "interstitial H"}, "method": {"name": "HSE06 supercell at one k-point, with the atoms held where r²SCAN left them after a search in PBEsol, and corrected for its size", "program": "VASP 6.6.1, with our DFT code for the band gap and the permittivities, and pydefect 0.10.1 for the correction", "known_error": "Hydrogen's levels were 0.09 eV from measured ones on average in eight semiconductors."}, "notes": ["Only its likeliest places were calculated, so a lower one may have been missed. Only the nearest neighbours are listed, so longer bonds may be left out.", "The remaining notes are on the crystal's structure and ground state.", "r²SCAN puts Cu's and Ag's filled d levels too high, so such a compound's gap is typically 0.6 to 1.1 eV too narrow, and can close."], "caution": "Some of these results are doubtful; see the notes after them.", "values": {"host_band_gap_eV": 1.11, "stable_charges": [1, -1], "transition_levels": [{"charges": "+1/-1", "above_valence_band_eV": 0.34, "below_conduction_band_eV": 0.77}]}, "structure": {"cell": {"a": 9.078, "b": 9.07, "c": 9.829, "alpha": 90.11, "beta": 107.75, "gamma": 109.44}, "sites": [["Cu", "1a", 0, 0, 0], ["Cu", "1a", 0.0441, 0.3502, 0.8063], ["Cu", "1a", 0.1327, 0.0503, 0.3971], ["Cu", "1a", 0.3369, 0.4508, 0.5994], ["Cu", "1a", 0.378, 0.7764, 0.4043], ["Cu", "1a", 0.4468, 0.143, 0.1904], ["Cu", "1a", 0.4979, 0.4978, 0.9969], ["Cu", "1a", 0.5759, 0.1692, 0.6014], ["Cu", "1a", 0.647, 0.5259, 0.3848], ["Cu", "1a", 0.6911, 0.9051, 0.1918], ["Cu", "1a", 0.8043, 0.5962, 0.8066], ["Cu", "1a", 0.8518, 0.9369, 0.6099], ["As", "1a", 0.091, 0.6983, 0.6134], ["As", "1a", 0.1764, 0.3894, 0.2177], ["As", "1a", 0.2558, 0.7536, 0.999], ["As", "1a", 0.2811, 0.0657, 0.7817], ["As", "1a", 0.5095, 0.8319, 0.7843], ["As", "1a", 0.756, 0.2549, 1.0007], ["As", "1a", 0.8713, 0.2854, 0.3738], ["As", "1a", 0.9286, 0.6106, 0.2052], ["S", "1a", 0.054, 0.1022, 0.8004], ["S", "1a", 0.0816, 0.4387, 0.5982], ["S", "1a", 0.1313, 0.7963, 0.3941], ["S", "1a", 0.2015, 0.1509, 0.2019], ["S", "1a", 0.2493, 0.4914, 1.0094], ["S", "1a", 0.3359, 0.1976, 0.6002], ["S", "1a", 0.4014, 0.5328, 0.3963], ["S", "1a", 0.4363, 0.8856, 0.2058], ["S", "1a", 0.4889, 0.2433, 0.9887], ["S", "1a", 0.549, 0.5988, 0.7955], ["S", "1a", 0.5932, 0.9258, 0.5995], ["S", "1a", 0.6343, 0.2735, 0.4048], ["S", "1a", 0.6999, 0.6543, 0.1972], ["S", "1a", 0.7409, 0.9893, 0.9866], ["S", "1a", 0.7831, 0.3352, 0.7942], ["S", "1a", 0.8367, 0.6815, 0.5946], ["S", "1a", 0.8799, 0.0429, 0.4027], ["S", "1a", 0.9964, 0.7473, 0.0107]], "relaxed_in": "r²SCAN", "starting_structure": "a measured one from the Crystallography Open Database"}, "ground_state": {"method": "r²SCAN", "program": "our DFT code", "energy_above_hull_meV_per_atom": 32, "magnetic_order": "none"}, "notes_on_the_results": {"notes": ["Charges from +1 to −1 were calculated, in a supercell of 76 atoms whose images lie 10.5 Å apart. There, at one mean-value k-point, away from Γ, VASP relaxed twelve defect structures with PBEsol, and then, with r²SCAN, the best at each charge that the defect held. A relaxation stops, often at its first step in the second functional, once it is predicted to gain under 4 meV more in the first or 8 meV in the second, and that gain is counted. One that runs out of steps may have up to 50 meV left. The size correction (after Kumagai and Oba) uses a static permittivity of 13.0 to 15.3 by axis, from our DFT code's perturbation theory with r²SCAN. That functional gives this crystal a direct gap of only 0.52 eV, so the permittivity is a rough one, from a coarse k-mesh that avoids the points of high symmetry.", "VASP then ran HSE06 on two of the defect's structures and on the perfect cell, with the atoms held. Those are the states that were stable in r²SCAN or might become so, and the hybrid hasn't tested any other charge. The valence-band top is the perfect cell's highest level, moved by r²SCAN's step from its k-point to the true top, and the gap of 1.1 eV is HSE06's by our DFT code.", "As the Fermi level rises through the gap, the defect's charge goes from +1 to −1. (+1/−1) lies 0.34 eV above the valence-band top and 0.77 eV below the conduction-band bottom. It takes more than one electron at once (negative U), and there the charge 0 lies 0.31 eV higher by a hydrogen-like estimate.", "Counting from the valence-band top, the study from r²SCAN's energies, in the same gap, has (+1/−1) at 0.37 eV.", "At a charge of +1, it has 1 S at 1.39 Å. At a charge of −1, it has 1 As at 1.53 Å."]}, "run_times": {"this_property": ["Our DFT code, r²SCAN single point (38 atoms, 18 k-points): 11 s on 16 vCPUs (AMD EPYC).", "Our DFT code, HSE06 single point with band energies (38 atoms, 12 k-points, bands at 3 k-points): 6.2 min on 32 vCPUs (AMD EPYC).", "Our DFT code, r²SCAN single point with band energies (38 atoms, 36 k-points, bands at 4 k-points): 49 s on 16 vCPUs (AMD EPYC).", "Our DFT code, r²SCAN DFPT permittivity and Born charges with their ground state (38 atoms, 12 k-points): 25 min on 16 vCPUs (AMD EPYC).", "Our DFT code, r²SCAN DFPT Γ-point phonons with their ground state (38 atoms, 12 k-points): 8.3 min on 16 vCPUs (AMD EPYC).", "pydefect, finite-size charge corrections, 14 runs: 2 to 3 s each on 4 vCPUs, summing to 35 s.", "Its runs, timed or not, include those on the perfect crystal, and the semilocal search for the defect's structures."]}}